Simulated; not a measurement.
{"formula": "Bi2Ga4O9", "space_group": "Pbam", "property": "dielectric response", "method": {"name": "r²SCAN perturbation theory, at 0 K", "program": "dft", "known_error": "In our tests of r²SCAN on salts of Pb or Bi, without spin–orbit coupling, no electronic permittivity under 10 was compared with a measurement."}, "notes": ["The indices and the reflectance, at normal incidence, hold well below the gap and above the vibrations, and the polarisability is by Clausius and Mossotti's relation. A single permittivity is a mean over directions, and the single index and the reflectance follow from the mean electronic permittivity. The principal indices are listed lowest first, and the birefringence is their spread.", "Tensors have x along a and y in the plane of a and b, and a Born tensor is that of the atom at its site's listed position, with a row for each direction of the field. An element's sites are numbered in the structure's order.", "The listed frequencies are harmonic, at Γ and transverse, with each degenerate set given once, and a negative one is imaginary. Stability away from Γ wasn't calculated.", "The remaining notes are on the crystal's structure and ground state.", "With spin–orbit coupling a gap in r²SCAN is usually too narrow, so it needn't be nearer the real one than the gap without."], "caution": "The crystal's structure or ground state is in some doubt; see the notes after the results.", "structure": {"cell": {"a": 7.965, "b": 8.311, "c": 5.906}, "sites": [["Bi", "4g", 0.1748, 0.3297, 0], ["Ga", "4e", 0, 0, 0.2582], ["Ga", "4h", 0.1492, 0.6632, 0.5], ["O", "2d", 0, 0.5, 0.5], ["O", "4g", 0.1473, 0.0685, 0], ["O", "4h", 0.1321, 0.0927, 0.5], ["O", "8i", 0.1301, 0.7929, 0.2433]], "relaxed_in": "r²SCAN", "starting_structure": "a calculated one from the Materials Project"}, "values": {"static_permittivity": null, "electronic_permittivity": 4.3, "ionic_permittivity": null, "refractive_index": 2.07, "principal_refractive_indices": [2.043, 2.073, 2.102], "birefringence": 0.059, "reflectance_below_the_gap": 0.122, "electronic_polarisability_Å3_per_formula_unit": 24.4, "static_permittivity_tensor": null, "electronic_permittivity_tensor": [[4.3, 0, 0], [0, 4.42, 0], [0, 0, 4.17]], "born_charges_e": [{"site": "Bi", "mean": 3.96, "tensor": [[4.04, 0.92, 0], [1.1, 4.6, 0], [0, 0, 3.23]]}, {"site": "Ga1", "mean": 3.22, "tensor": [[3.15, -0.26, 0], [-0.06, 3.09, 0], [0, 0, 3.43]]}, {"site": "Ga2", "mean": 3.08, "tensor": [[2.95, 0.19, 0], [0.01, 3.05, 0], [0, 0, 3.24]]}, {"site": "O1", "mean": -2.24, "tensor": [[-2.33, -0.89, 0], [-0.75, -2.46, 0], [0, 0, -1.91]]}, {"site": "O2", "mean": -2.52, "tensor": [[-1.96, -0.2, 0], [0.42, -3.83, 0], [0, 0, -1.76]]}, {"site": "O3", "mean": -2.14, "tensor": [[-2.48, -0.39, 0], [-0.48, -1.65, 0], [0, 0, -2.28]]}, {"site": "O4", "mean": -2.25, "tensor": [[-2.27, 0.03, 0.42], [0.22, -2.01, 0.42], [0.63, 0.44, -2.45]]}], "infrared_active_frequencies_cm-1": [53, 73, 92, 107, 115, 117, 130, 140, 158, 168, 191, 203, 215, 236, 278, 291, 310, 311, 342, 362, 363, 382, 399, 417, 453, 494, 554, 561, 569, 618, 648, 670, 691, 693, 860, 865], "permittivity_that_each_adds": null, "other_optical_frequencies_cm-1": [-39, 65, 66, 90, 96, 101, 108, 122, 135, 135, 157, 174, 181, 182, 202, 209, 214, 216, 233, 238, 269, 292, 294, 297, 302, 323, 335, 347, 350, 357, 359, 369, 376, 418, 436, 442, 473, 474, 511, 539, 559, 563, 566, 583, 609, 623, 631, 699, 711, 777, 791], "highest_polar_longitudinal_frequency_cm-1": 876}, "measured": ["The measured highest infrared-active phonon that isn't an LO mode is 851 cm⁻¹, by infrared absorption, on a powder (Rüscher et al., Diffusion Fundamentals, 2010).", "The measured refractive index is 2.113, for light polarised along a, for 580 nm light, by the prism method, on a single crystal (Ottinger et al., Acta Crystallographica Section A, 2010). In this crystal's measurements the axes have been renamed where needed, so that they should be the calculated cell's. The papers may name them otherwise.", "The measured refractive index is 2.172, for light polarised along b, for 580 nm light, by the prism method, on a single crystal (Ottinger et al., Acta Crystallographica Section A, 2010). In this crystal's measurements the axes have been renamed where needed, so that they should be the calculated cell's. The papers may name them otherwise.", "The measured refractive index is 2.089, for light polarised along c, for 580 nm light, by the prism method, on a single crystal (Ottinger et al., Acta Crystallographica Section A, 2010). In this crystal's measurements the axes have been renamed where needed, so that they should be the calculated cell's. The papers may name them otherwise.", "A measured frequency includes anharmonicity, which a harmonic one leaves out, and a mode that the measurement doesn't see can lie higher.", "An index that is measured with visible or near-infrared light lies above its long-wavelength limit, and the more so the nearer the light is to the gap."], "ground_state": {"method": "r²SCAN", "program": "dft", "energy_above_hull_meV_per_atom": 0, "magnetic_order": "none"}, "notes_on_the_results": {"notes": ["The static permittivity is too unsure to count as a result. A vibration at Γ is imaginary, at 39i cm⁻¹, so in r²SCAN the crystal would distort, unless zero-point motion or heat holds it. The ions' response holds only at a minimum. Moving the atoms along the vibration at 39i cm⁻¹ would lower the space group to P2_12_12. As calculated, the static permittivity would be 13.8 along a, 19.2 along b and 31.0 along c, with a mean of 21.3.", "The lowest optical vibration's kinetic energy is 56% O and 35% Bi, and the highest one's 94% O.", "By site, the lowest vibration's kinetic energy is 51% O1 and 35% Bi.", "The structure's symmetry forbids piezoelectricity.", "The remaining notes are on the crystal's structure and ground state.", "The crystal's relaxation began in space group Pnma with 60 atoms in the primitive cell, and ended within 0.03 Å of the higher symmetry of space group Pbam.", "The ground state's band edges weren't searched for again with spin–orbit coupling, so its gap with that may be too wide.", "Without spin–orbit coupling, a wide gap in r²SCAN of an oxide of Bi is typically within about 10% of the measured edge of absorption."]}, "run_times": {"this_property": ["r²SCAN DFPT Γ-point phonons, permittivity and Born charges with their ground state (30 atoms, 24 k-points, further k-points of its own for the field's response): 2.6 min on 16 vCPUs (AMD EPYC).", "r²SCAN DFPT Γ-point phonons with their ground state (30 atoms, 96 k-points): 2.8 min on 16 vCPUs (AMD EPYC).", "Together these used 86 vCPU-minutes."]}}